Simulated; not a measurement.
{"reaction": "MnCp(CO)2(CNMe) → MnCp(CO)(CNMe) + CO", "what": "Loss of CO from dicarbonyl(cyclopentadienyl)(methyl isocyanide)manganese as a neutral molecule, in the gas", "ligands": {"Cp": "cyclopentadienyl", "CO": "carbonyl", "CNMe": "methyl isocyanide"}, "about": "Each species is calculated as one uncharged molecule in vacuum, in its lowest form found, whatever its form in a real solid, liquid or vapour. Molecules are chosen to fill series, and some have never been made.", "series": ["Loss of CO from MnCp(CO)2Z (Z neutral) as a neutral molecule, in the gas"], "method": {"program": "The DFT code, in Gaussian basis sets, with all electrons and scalar relativity (X2C).", "structures": "Shapes, conformers and spins were searched with the learned potential OrbMol-v2. The lowest few of each spin were then relaxed in PBE0-D3(BJ), which also gave the harmonic vibrations. That used x2c-TZVPPall on C and H, and the energies' basis on other atoms.", "energies": "Single points on those structures, each with a search for lower electronic states, in x2c-TZVPPall (quadruple zeta from K on) with added diffuse functions, and with no counterpoise correction. Open shells are unrestricted, and so is a singlet where that lowers it. Each species has the spin that is lowest in ωB97M-V, which is the main method. ωB97M(2) is a double hybrid. Its second-order term can fail badly for a partly filled d shell, above all in the first row.", "CCSD(T)": "On restricted Hartree–Fock orbitals, in x2c-TZVPPall, plus MP2's change on going to x2c-QZVPPall with added diffuse functions. Hf to Hg instead have cc-pwCVTZ-PP and cc-pwCVQZ-PP, with core potentials. The valence is correlated, with any shells just under it, and the rest is frozen. It isn't extrapolated to a complete basis.", "thermal_terms": "An ideal gas at 1 bar, of rigid rotors with PBE0-D3(BJ)'s unscaled harmonic vibrations. The entropy of modes under about 100 cm⁻¹ is damped by Grimme's formula. Only one conformer counts, so entropies and free energies of floppy molecules are rough. All the methods share these terms, and the spin–orbit shift.", "charges_and_bond_orders": "Intrinsic charges and spin populations come from the DFT code's own form of intrinsic atomic orbitals, and bond orders are Wiberg–Mayer indices in similar orbitals.", "spin_orbit_coupling": "Only degenerate radicals' first-order lowering is counted, from their PBE0 orbitals, or for a free atom from the DFT code's built-in PBE atom."}, "check_against_measurements": "On 25 measured binding enthalpies of neutral ligands (mostly CO on transition metals, and amines and ethers on group 13), ωB97M-V is off by a mean of 13 kJ/mol (12%), and misses the marks that were set beforehand. Its changes between like molecules are 52% off, and 23 of the 27 clear ones have the right sign. The other methods' mean errors are PBE0-D3(BJ) 14% (a miss), r²SCAN-D4 17% (a miss), ωB97M(2) 27% (a miss), CCSD(T) 9.9% on 18. CCSD(T)'s leaves out 2 cases with a free Cu atom or opposed spins, withheld by a rule made after this check showed that such values can be far off.", "check_of_the_search": "Of 139 random reactions that were searched again, with 2.5 times the effort and other random starts, 0 of 263 species and 2 of 32 saddles came out over 4 kJ/mol lower. The largest fall in a barrier was 41 kJ/mol (13%). The reaction enthalpies moved by a mean of 0.1 kJ/mol (0.04%). That leaves out 1 whose repeat hadn't ended.", "doubts": ["Some of these results are doubtful; see the notes after them."], "products_less_reactants": {"enthalpy_at_298_K_kJ_per_mol": {"ωB97M-V": 166.8, "PBE0-D3(BJ)": 190.1, "r²SCAN-D4": 230.1, "ωB97M(2)": 301.7, "CCSD(T)": 214.4}, "agreement": "The 5 values agree on its sign. They span 135 kJ/mol, or 81% of ωB97M-V's.", "its_parts_kJ_per_mol": {"ωB97M-V electronic energy": 177.8, "spin–orbit shift": 0.0, "PBE0-D3(BJ) zero-point energy": -15.8, "heating to 298 K": 4.8}, "PBE0-D3(BJ)_entropy_at_298_K_J_per_mol_K": 181, "ωB97M-V_Gibbs_energy_at_1_bar_kJ_per_mol": {"298 K": 113, "500 K": 75, "700 K": 38}, "D3(BJ)_dispersion's_part_of_PBE0's_value_kJ_per_mol": 13.0}, "the_broken_bond_in_PBE0-D3(BJ)": {"ligand": "CO", "distances_Å": {"Mn–C": 1.767}, "bond_order": 1.05, "relaxed_force_constant_N_per_m": 344, "ligand's_intrinsic_charge_e": -0.14, "ligand's_Bader_charge_e": -0.28, "electronic_energy_to_part_the_unrelaxed_fragments_kJ_per_mol": 243, "their_relaxation_afterwards_kJ_per_mol": {"the rest": -38, "the ligand": -4}}, "ceilings_on_the_rate": {"method": "A rough ceiling, as no path was searched: the equilibrium constant, times the rate at which the two products would rejoin if every collision of hard spheres 5 Å across did so, and at most kT/h. A barrier to rejoining, a change of spin or the need to line up makes the real rate lower, perhaps by powers of ten. It's the forward rate alone, in the high-pressure limit, so a small molecule at a reactor's pressure can be far slower, and a surface far faster. The rates aren't checked against measurements, and an error of 10 kJ/mol changes one 8-fold at 300 °C. The methods share their entropies, whose error can be tenfold too, and isn't in the spread.", "200 °C": {"log10_of_the_rate_per_s": {"ωB97M-V": 1.0, "PBE0-D3(BJ)": -1.5, "r²SCAN-D4": -6.0, "ωB97M(2)": -13.9, "CCSD(T)": -4.2}, "spread_across_methods_in_powers_of_ten": 14.9, "in_ωB97M-V": {"set_by": "the products' parting", "ΔH_kJ_per_mol": 167, "log10_of_the_prefactor_of_exp(−ΔH/RT)_per_s": 19.5}}, "300 °C": {"log10_of_the_rate_per_s": {"ωB97M-V": 4.2, "PBE0-D3(BJ)": 2.1, "r²SCAN-D4": -1.5, "ωB97M(2)": -8.1, "CCSD(T)": -0.1}, "spread_across_methods_in_powers_of_ten": 12.3, "in_ωB97M-V": {"set_by": "the products' parting", "ΔH_kJ_per_mol": 166, "log10_of_the_prefactor_of_exp(−ΔH/RT)_per_s": 19.4}}, "400 °C": {"log10_of_the_rate_per_s": {"ωB97M-V": 6.5, "PBE0-D3(BJ)": 4.7, "r²SCAN-D4": 1.6, "ωB97M(2)": -4.0, "CCSD(T)": 2.8}, "spread_across_methods_in_powers_of_ten": 10.5, "in_ωB97M-V": {"set_by": "the products' parting", "ΔH_kJ_per_mol": 166, "log10_of_the_prefactor_of_exp(−ΔH/RT)_per_s": 19.3}}}, "species": [{"species": "MnCp(CO)2(CNMe)", "name": "dicarbonyl(cyclopentadienyl)(methyl isocyanide)manganese", "formula": "C9H8MnNO2", "spin": "singlet", "spins_tried": ["singlet", "triplet", "quintet"], "starts_relaxed": {"by the learned potential": 44, "by DFT, until clearly higher": 5}, "in_PBE0-D3(BJ)": {"bonds_to_the_centre": [{"ligand": "Cp", "count": 1, "binds": "by 5 of its 5 possible donor atoms", "distances_Å": {"Mn–C": [2.124, 2.129, 2.137, 2.138, 2.139]}, "sum_of_those_bonds'_orders": 1.23, "ligand's_intrinsic_charge_e": -0.33}, {"ligand": "CO", "count": 2, "distances_Å": {"Mn–C": 1.767}, "bond_order": 1.05, "relaxed_force_constant_N_per_m": 344, "ligand's_intrinsic_charge_e": -0.14}, {"ligand": "CNMe", "count": 1, "distances_Å": {"Mn–C": 1.827}, "bond_order": 0.85, "relaxed_force_constant_N_per_m": 278, "ligand's_intrinsic_charge_e": 0.03}], "angles_degrees": {"C–Mn–C": [91, 92], "C–Mn–Cp": [124]}, "centre's_charge_e": {"intrinsic": 0.57, "Bader": 0.95}, "dipole_moment_D": 4.39, "highest_filled_level_eV": -5.95, "orbital_gap_eV": 5.56, "zero_point_energy_kJ_per_mol": 397.1, "entropy_at_298_K_J_per_mol_K": 484, "strongest_harmonic_infrared_bands_[cm⁻¹,km/mol]": [[666, 84], [699, 87], [2031, 1064], [2073, 989], [2253, 1225]], "atoms_Å": "Mn 0.000 0.000 0.000; C -0.736 -0.918 1.785; C 0.271 -1.736 1.216; C 1.470 -0.974 1.185; C 1.202 0.299 1.731; C -0.171 0.335 2.106; H -1.767 -1.197 1.930; H 0.151 -2.751 0.873; H 2.421 -1.308 0.800; H 1.912 1.104 1.842; H -0.687 1.170 2.552; C 0.011 1.709 -0.447; O 0.030 2.828 -0.705; C 0.838 -0.467 -1.484; O 1.401 -0.789 -2.432; C -1.625 -0.256 -0.794; N -2.670 -0.432 -1.289; C -3.893 -0.632 -1.947; H -3.729 -1.123 -2.908; H -4.390 0.324 -2.121; H -4.548 -1.260 -1.342"}}, {"species": "MnCp(CO)(CNMe)", "name": "carbonyl(cyclopentadienyl)(methyl isocyanide)manganese", "formula": "C8H8MnNO", "spin": "triplet", "⟨S²⟩_in_ωB97M-V": 2.051, "spins_tried": ["singlet", "triplet", "quintet"], "electronic_energies_of_other_low_spins_over_this_one_kJ_per_mol": {"broken-symmetry singlet (a mixture of spins, with ⟨S²⟩ = 0.51 in ωB97M-V)": {"ωB97M-V": 34.0, "PBE0-D3(BJ)": 37.8, "r²SCAN-D4": 23.3, "ωB97M(2)": 3.9}}, "starts_relaxed": {"by the learned potential": 102, "by DFT, until clearly higher": 5}, "in_PBE0-D3(BJ)": {"bonds_to_the_centre": [{"ligand": "Cp", "count": 1, "binds": "by 5 of its 5 possible donor atoms", "distances_Å": {"Mn–C": [2.146, 2.146, 2.187, 2.188, 2.189]}, "sum_of_those_bonds'_orders": 1.08, "ligand's_intrinsic_charge_e": -0.51}, {"ligand": "CO", "count": 1, "distances_Å": {"Mn–C": 1.777}, "bond_order": 1.15, "relaxed_force_constant_N_per_m": 307, "ligand's_intrinsic_charge_e": -0.24}, {"ligand": "CNMe", "count": 1, "distances_Å": {"Mn–C": 1.888}, "bond_order": 0.78, "relaxed_force_constant_N_per_m": 211, "ligand's_intrinsic_charge_e": 0.0}], "angles_degrees": {"C–Mn–C": [99], "C–Mn–Cp": [127, 134]}, "centre's_charge_e": {"intrinsic": 0.75, "Bader": 0.97}, "centre's_intrinsic_spin_population": 2.1, "dipole_moment_D": 5.2, "highest_filled_level_eV": -4.96, "orbital_gap_eV": 3.35, "zero_point_energy_kJ_per_mol": 367.9, "entropy_at_298_K_J_per_mol_K": 467, "strongest_harmonic_infrared_bands_[cm⁻¹,km/mol]": [[567, 70], [814, 68], [1448, 67], [1997, 1647], [2235, 1160]], "atoms_Å": "Mn 0.000 0.000 0.000; C 2.150 -0.036 0.412; C 1.675 1.290 0.561; C 0.686 1.294 1.568; C 0.568 -0.042 2.069; C 1.486 -0.849 1.363; H 2.903 -0.365 -0.287; H 1.984 2.140 -0.029; H 0.138 2.151 1.924; H -0.085 -0.361 2.866; H 1.625 -1.912 1.490; C -1.746 0.238 0.230; O -2.865 0.417 0.449; C -0.033 -0.659 -1.769; N -0.041 -1.068 -2.863; C -0.146 -1.553 -4.176; H -1.105 -2.056 -4.316; H -0.079 -0.724 -4.881; H 0.660 -2.258 -4.385"}}, {"species": "CO", "name": "carbon monoxide", "formula": "CO", "smiles": "[C-]#[O+]", "spin": "singlet"}], "notes_on_the_results": {"doubts": ["ωB97M-V's reaction energy is 48 kJ/mol below CCSD(T)'s 225 (both electronic), so the main value is unsure.", "The reaction energy by ωB97M(2) lies 72 kJ/mol outside the range of ωB97M-V, PBE0-D3(BJ) and r²SCAN-D4. Either side may be wrong, as where one determinant describes a species badly."]}, "run_times": ["search over shapes, conformers and spins, with the learned potential OrbMol-v2, 3 runs (2 to 21 atoms): 11 to 200 s each on 4 vCPUs (AMD EPYC, Intel Xeon).", "PBE0-D3(BJ) relaxations and vibrations, in the DFT code, 2 runs (19 to 21 atoms): 1,555 to 2,211 s each on 8 vCPUs (AMD EPYC).", "single points in four functionals, with PBE0's charges and bond orders, in the DFT code, 3 runs (19 to 21 atoms): 388 to 734 s each on 8 vCPUs (AMD EPYC).", "PBE0-D3(BJ) relaxations and vibrations, in the DFT code (2 atoms): 6 s on 4 vCPUs (AMD EPYC).", "single points in four functionals, with PBE0's charges and bond orders, in the DFT code (2 atoms): 9 s on 4 vCPUs (AMD EPYC).", "CCSD(T) in a triple-zeta basis, and MP2 in a quadruple-zeta one, in the DFT code, 2 runs (19 to 21 atoms): 39 to 187 s each on one H200.", "CCSD(T) in a triple-zeta basis, and MP2 in a quadruple-zeta one, in the DFT code (2 atoms): 3 s on 4 vCPUs (AMD EPYC).", "PBE0-D3(BJ) single points of the two unrelaxed fragments, in the DFT code (19 atoms): 23 s on 8 vCPUs (AMD EPYC)."]}